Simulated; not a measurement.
{"formula": "AgInHfS3", "space_group": "Cmcm", "property": "elastic stiffness", "method": {"name": "r²SCAN, from the stresses under strains of about 1% with the atoms relaxed, at 0 K", "program": "dft", "known_error": "In our tests of r²SCAN on semiconductors and insulators without moments, the bulk modulus was typically 6% from the measured one (167 crystals), and the shear modulus 4%, mostly too high (57)."}, "notes": ["The constants are the independent ones, in Voigt's notation, with x along a and y in the plane of a and b.", "The first three moduli are a polycrystal's, as Hill's means of Reuss's and Voigt's bounds, and they give the sound speeds and the Debye temperature. The hydrostatic bulk modulus is a single crystal's, in the limit of zero pressure. The minimum conductivity is Cahill's estimate of what vibrations alone would carry in the same solid fully disordered, at high temperature, and isn't the crystal's.", "An elastically stable crystal can still have unstable vibrations.", "The values leave out spin–orbit coupling.", "The remaining notes are on the crystal's structure and ground state.", "r²SCAN puts Cu's and Ag's filled d levels too high, so such a compound's gap is typically 0.6 to 1.1 eV too narrow, and can close."], "values": {"bulk_modulus_GPa": 52.7, "shear_modulus_GPa": 25.3, "young_modulus_GPa": 65.3, "poisson_ratio": 0.29, "elastically_stable": true, "elastic_constants_GPa": {"C11": 109, "C12": 25.0, "C13": 30.8, "C22": 55.2, "C23": 50.2, "C33": 149, "C44": 19.7, "C55": 26.7, "C66": 21.5}, "density_g_per_cm3": 5.91, "hydrostatic_bulk_modulus_GPa": 47.2, "bulk_modulus_bounds_GPa": [47.2, 58.3], "shear_modulus_bounds_GPa": [23.1, 27.4], "universal_anisotropy_index": 1.2, "bulk_over_shear_modulus": 2.09, "young_moduli_along_x_y_z_GPa": [97.1, 36.2, 102], "linear_compressibilities_along_x_y_z_per_TPa": [5.56, 15.2, 0.44], "longitudinal_sound_speed_km_per_s": 3.83, "transverse_sound_speed_km_per_s": 2.07, "mean_sound_speed_km_per_s": 2.31, "debye_temperature_K": 241, "minimum_lattice_thermal_conductivity_W_per_m_K": 0.54}, "structure": {"cell": {"a": 3.645, "b": 15.316, "c": 10.019}, "sites": [["Ag", "4c", 0, 0.3082, 0.25], ["In", "4c", 0, 0.6674, 0.25], ["Hf", "4a", 0, 0, 0], ["S", "4c", 0, 0.0406, 0.25], ["S", "8f", 0, 0.3871, 0.032]], "relaxed_in": "r²SCAN", "starting_structure": "a calculated one from the Open Quantum Materials Database"}, "ground_state": {"method": "r²SCAN", "program": "dft", "energy_above_hull_meV_per_atom": 71, "magnetic_order": "none"}, "run_times": {"this_property": ["r²SCAN relaxation in a fixed cell for the elastic constants, 7 runs (12 atoms, 81 k-points): from 11 s (4 steps) to 19 s (5 steps) on 16 vCPUs (AMD EPYC), summing to 1.9 min."]}}